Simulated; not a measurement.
{"formula": "Ta5Rh4Ir", "space_group": "P4/mmm", "property": "electric field gradients and quadrupole couplings", "method": {"name": "r²SCAN", "program": "dft", "known_error": "These runs use's own PAW data, which differ from the ground state's."}, "notes": ["The gradients are for atoms at rest. Vzz is the tensor's principal value of largest size. A coupling is the size of eQVzz/h, for the isotope's tabulated quadrupole moment Q (Stone, IAEA, INDC(NDS)-0833, 2021). A site's number counts its element's sites in the structure's order.", "Spin–orbit coupling is left out, which can move the gradients at and beside Ta and Ir. In our tests it moved some heavy elements' by next to nothing, and Bi's in Bi₂Se₃ by over half."], "caution": "Some of these results are doubtful; see the notes after them.", "structure": {"cell": {"a": 2.863, "c": 19.103}, "sites": [["Ta", "1a", 0, 0, 0], ["Ta", "2g", 0, 0, 0.1995], ["Ta", "2g", 0, 0, 0.3996], ["Rh", "2h", 0.5, 0.5, 0.1001], ["Rh", "2h", 0.5, 0.5, 0.299], ["Ir", "1d", 0.5, 0.5, 0.5]], "relaxed_in": "r²SCAN", "starting_structure": "a calculated one from the Alexandria database"}, "values": {"sites": {"Ta1": {"Vzz_1e21_V_per_m2": null}, "Ta2": {"Vzz_1e21_V_per_m2": 0.21, "asymmetry": 0.0, "isotope": "181Ta", "quadrupole_coupling_size_MHz": 16.4, "highest_NQR_line_MHz": 3.52}, "Ta3": {"Vzz_1e21_V_per_m2": 0.96, "asymmetry": 0.0, "isotope": "181Ta", "quadrupole_coupling_size_MHz": 73.3, "highest_NQR_line_MHz": 15.7}, "Rh1": {"Vzz_1e21_V_per_m2": 1.53, "asymmetry": 0.0}, "Rh2": {"Vzz_1e21_V_per_m2": 1.82, "asymmetry": 0.0}, "Ir": {"Vzz_1e21_V_per_m2": -0.39, "asymmetry": 0.0, "Vzz_axis": "along c", "isotope": "191Ir", "quadrupole_coupling_size_MHz": 7.75, "highest_NQR_line_MHz": 3.88}}}, "ground_state": {"method": "r²SCAN", "program": "dft", "energy_above_hull_meV_per_atom": 64, "magnetic_order": "none"}, "notes_on_the_results": {"notes": ["In 10²¹ V/m², Vzz comes out as +0.02 (asymmetry 0.00) at Ta1. That isn't given as a value, since it changes much with the k-points.", "By Löwdin's projections in the DFT code, Ir's d orbitals hold 7.90 electrons, and dxy + dx²−y² − (dxz + dyz)/2 − dz² is +0.02, with z along the axis of Vzz. These counts move charge from anions to cations, so they compare only between sites with like neighbours, and to about 0.03 electron. A positive imbalance makes Vzz more positive, but uneven p orbitals, which aren't counted, often outweigh it.", "The gradient at Ir is less sure than the known error says.", "At Ta2, Ta3, Rh1 and Rh2, a coarser mesh of k-points may change the gradient by up to a quarter, or by 0.04 × 10²¹ V/m² where it is small."]}, "run_times": {"this_property": ["r²SCAN single point with electric field gradients (10 atoms, 2,352 k-points): 2.8 min on 4 vCPUs (Intel Xeon).", "r²SCAN single point with electric field gradients on a coarser k-mesh as a check (10 atoms, 1,296 k-points): 86 s on 4 vCPUs (Intel Xeon).", "r²SCAN single point (10 atoms, 576 k-points): 37 s on 4 vCPUs (Intel Xeon).", "Together these used 19 vCPU-minutes."]}}